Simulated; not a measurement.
{"formula": "Ba3Fe2IrO9", "space_group": "P6_3mc", "property": "band gap", "method": {"name": "HSE06, without phonons or spin–orbit coupling", "program": "dft", "known_error": "In our tests on 44 magnetic insulators of 3d metals, HSE06 missed the measured gap, mostly an edge of absorption, by 0.7 eV on average, and was usually too wide."}, "notes": ["Spin–orbit coupling, which is left out, may change this gap.", "An atomic sphere holds only a third to three quarters of a 4d or 5d ion's spin.", "The remaining notes are on the crystal's structure and ground state.", "The magnetic orders were compared without spin–orbit coupling, which is strong on Ir, and can change which is lowest.", "r²SCAN+U can choose the wrong magnetic order, or give one to a crystal that really has none."], "caution": "Some of these results are doubtful; see the notes after them.", "structure": {"cell": {"a": 5.755, "c": 14.17}, "sites": [["Ba", "2a", 0, 0, 0], ["Ba", "2b", "1/3", "2/3", 0.1571], ["Ba", "2b", "1/3", "2/3", 0.8401], ["Fe", "2a", 0, 0, 0.2402], ["Fe", "2b", "1/3", "2/3", 0.605], ["Ir", "2b", "1/3", "2/3", 0.4084], ["O", "6c", 0.1714, 0.8286, 0.333], ["O", "6c", 0.1654, 0.8346, 0.6691], ["O", "6c", 0.4845, 0.5155, 0.4947]], "relaxed_in": "r²SCAN+U (U = 2.5 eV on Fe)", "starting_structure": "a guess, made by putting other elements into another crystal's structure, and relaxing or resizing it with learned potentials"}, "values": {"band_gap_eV": 1.81, "gap_type": "direct", "valence_top_at": "Γ", "conduction_bottom_at": "Γ", "least_direct_gap_eV": 1.81, "band_gap_with_spin_orbit_eV": null, "sizes_of_the_largest_moments_within_atomic_spheres_μB": {"Fe": 3.9, "Ir": 1.22, "O": 0.27}}, "ground_state": {"method": "r²SCAN+U", "program": "dft", "energy_above_hull_meV_per_atom": 0, "band_gap_eV": 0.77, "band_gap_with_spin_orbit_eV": 0.72, "magnetic_order": "ferrimagnetic"}, "notes_on_the_results": {"notes": ["Both edges belong to the minority spin.", "HSE06 can hold up moments and open a false gap in a compound of a 4d or 5d metal that is really a metal, as many ruthenates and molybdates are.", "HSE06 with spin–orbit coupling isn't set up here for magnets. The change that the coupling makes in r²SCAN+U would leave a gap of 1.76 eV, but what it does to this partly filled shell there needn't hold in HSE06."]}, "run_times": {"this_property": ["HSE06 single point with band energies (30 atoms, 32 k-points, bands at 2 k-points, spin-polarised): 2.1 min on 16 vCPUs (AMD EPYC)."]}}